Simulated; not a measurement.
{"formula": "LiGaSe2", "space_group": "Pna2_1", "property": "band gap under pressure", "method": {"name": "r²SCAN, from cells of slightly less and more volume with the shape and atoms relaxed, at 0 K", "program": "dft", "known_error": "In our tests of r²SCAN on nine mostly stiff crystals without moments, the gap's dE/d ln V was on average 1.0 eV from the measured one and its dE/dP 7 meV per GPa, though a soft crystal's error per GPa can be many times that."}, "notes": ["The remaining notes are on the crystal's structure and ground state.", "The gap in r²SCAN is typically 20 to 30% too narrow, by our tests."], "values": {"gap_slope_with_pressure_meV_per_GPa": 86.9, "gap_slope_with_log_volume_eV": -3.36, "least_direct_gap_slope_with_log_volume_eV": -3.36, "hydrostatic_bulk_modulus_GPa": 38.7}, "structure": {"cell": {"a": 6.878, "b": 8.278, "c": 6.591}, "sites": [["Li", "4a", 0.0875, 0.1218, 0], ["Ga", "4a", 0.0729, 0.626, 0.0032], ["Se", "4a", 0.0662, 0.6184, 0.3704], ["Se", "4a", 0.0937, 0.1346, 0.3871]], "relaxed_in": "r²SCAN", "starting_structure": "a measured one from the Crystallography Open Database"}, "ground_state": {"method": "r²SCAN", "program": "dft", "energy_above_hull_meV_per_atom": 0, "band_gap_eV": 2.73, "magnetic_order": "none"}, "notes_on_the_results": {"notes": ["With 2% less and more volume (steps of 0.02 in ln V), and the shape and atoms relaxed, the pressure changes by +0.81 and −0.74 GPa, which is a bulk modulus of 38.7 GPa. Each 1% of volume changes a by 0.29%, b by 0.40% and c by 0.31%.", "The r²SCAN gap changes by +68 meV when squeezed and by −66 meV when stretched, so dE/d ln V is −3.36 eV and dE/dP is 86.9 meV per GPa.", "The gap stays direct, so the least direct gap has nearly the same slope."]}, "run_times": {"this_property": ["r²SCAN relaxation in a fixed cell, 6 runs (16 atoms, 96 k-points): from 15 s (2 steps) to 26 s (4 steps) on 16 vCPUs (AMD EPYC), summing to 2.3 min.", "r²SCAN single point with band energies, 3 runs (16 atoms, 36 k-points, bands at 46 k-points): 11 to 13 s each on 16 vCPUs (AMD EPYC), summing to 36 s.", "Together these used 46 vCPU-minutes."]}}